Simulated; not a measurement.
{"formula": "KPbAsF6", "space_group": "P3", "property": "refractive index and optical absorption", "method": {"name": "r²SCAN with spin–orbit coupling, by independent particles, with the shift that would give HSE06's gap without the coupling, and without excitons, local fields or phonons", "program": "dft", "known_error": "In our tests it missed 15 measured gaps of compounds of Tl, Pb or Bi by 0.4 eV on average, mostly too low, and eight refractive indices were 4% too high."}, "notes": ["Each transition is smeared by 0.1 eV, which limits how well an onset is placed.", "In our tests on five halides of Tl or Pb, HSE06's gap with the coupling was 0.4 to 1.0 eV narrower than the measured one.", "The remaining notes are on the crystal's structure and ground state.", "Without spin–orbit coupling, the gap in r²SCAN+rVV10 of a halide of Tl or Pb is typically about 10% too narrow.", "With spin–orbit coupling a gap in r²SCAN+rVV10 is usually too narrow, so it needn't be nearer the real one than the gap without."], "structure": {"cell": {"a": 6.408, "c": 3.899}, "sites": [["K", "1a", 0, 0, 0], ["Pb", "1b", "1/3", "2/3", 0.3508], ["As", "1c", "2/3", "1/3", 0.5963], ["F", "3d", 0.0657, 0.3978, 0.7495], ["F", "3d", 0.4213, 0.2909, 0.3214]], "relaxed_in": "r²SCAN+rVV10", "starting_structure": "a calculated one from the Alexandria database"}, "values": {"refractive_index_at_long_wavelengths": 1.67, "electronic_permittivity": 2.79, "refractive_index_at_589_nm": 1.69, "refractive_index_at_589_nm_by_polarisation": {"across c": 1.71, "along c": 1.66}, "birefringence_at_long_wavelengths": 0.039, "birefringence_at_589_nm": 0.043, "abbe_number": 41, "onset_of_direct_absorption_at_1_per_μm_eV": 6.25, "onset_above_band_gap_eV": 0.71, "onset_of_direct_absorption_at_10_per_μm_eV": 6.31, "direct_absorption_at_589_nm_per_μm": 0, "efficiency_of_an_ideal_solar_cell_0.5_μm_thick_by_direct_absorption_percent": 0.0}, "ground_state": {"method": "r²SCAN+rVV10", "program": "dft", "energy_above_hull_meV_per_atom": 52, "magnetic_order": "none"}, "notes_on_the_results": {"notes": ["Every transition is moved up by 0.96 eV, which without the coupling would make the least direct gap 6.68 eV, as in HSE06. The coupling narrows r²SCAN's least direct gap by 0.43 eV, to 5.28 eV, which the shift makes 6.25 eV. It narrows r²SCAN's band gap by 0.42 eV, and the same change turns the 5.95 eV in HSE06 into 5.54 eV.", "All polarisations reach 1 per μm together, at 6.25 eV.", "Up to 13 eV, the mean ε₂, smoothed by 0.1 eV, has peaks of 3.2 at 6.6 eV, 2.4 at 7.2 eV, 3.7 at 8.2 eV and 1.6 at 12.3 eV.", "Without the coupling, by the same functional and shift, absorption would reach 1 per μm at 6.68 eV, which is 0.73 eV above its band gap of 5.95 eV; the spread between polarisations would be 0.11 eV; the index at 589 nm would be 1.68; the Abbe number would be 44.6; a film's efficiency would be 0.0%."]}, "run_times": {"this_property": ["r²SCAN single point, 2 runs (9 atoms): 7 s (72 k-points) and 24 s (288 k-points) on 4 vCPUs (Intel Xeon).", "r²SCAN single point with band energies, 2 runs (9 atoms, 72 k-points): 14 s (bands at 33 k-points) and 24 s (bands at 75 k-points) on 4 vCPUs (Intel Xeon).", "HSE06 single point with band energies (9 atoms, 36 k-points, bands at 4 k-points): 18 s on 16 vCPUs (Intel Xeon).", "r²SCAN+SOC single point with band energies (9 atoms, 72 k-points, with a search for the band edges over many further k-points): 4 s on 16 vCPUs (AMD EPYC).", "r²SCAN+SOC single point with independent-particle optics (9 atoms, 112 k-points, 7,168-point k-mesh for the optics, 144 bands): 14 min on 16 vCPUs (Intel Xeon).", "r²SCAN single point with independent-particle optics (9 atoms, 112 k-points, 7,168-point k-mesh for the optics, 72 bands): 1.9 min on 16 vCPUs (Intel Xeon).", "r²SCAN single point with independent-particle optics (9 atoms, 144 k-points, 72 bands, k·p interpolation between the k-points): 58 s on 4 vCPUs (Intel Xeon).", "Together these used 4.6 vCPU-hours."]}}